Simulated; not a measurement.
{"series": "on several surfaces: first AlMe₂(OiPr) monomer binds at X–H and loses Me as CH₄; and in this step an H atom takes the grafted group's OiPr, as iPrOH", "what_changes": "the surface", "about": "These values are gathered from the members' own records, and the series may have further members that aren't given here. A pair of members is compared in the methods that have both. The methods disagree on it if two put it in opposite orders, each by more than any stated margin, and it's otherwise too close to tell if one is within that margin. Signs are counted likewise. A percentage is null where the mean size is within the margin. Agreement between methods doesn't show that they're right.", "quantities": [{"quantity": "the barrier from the lowest earlier minimum on the surface to the saddle, in eV", "methods_and_checks": ["Plane-wave PAW DFT on slabs in the DFT code, with no zero-point terms. A learned potential proposed the structures, r²SCAN+rVV10 converged them, and any other method is a single point on those. This sort of step hasn't been checked against measurements. Where 17 of our saddles' energies from the gas were set against experiments, mostly for small molecules on silicon and metals, r²SCAN+rVV10 was off by 0.38 eV on average (70% of their mean size), and too low in 16. On the same structures the error was 0.30 eV (55%) in rev-vdW-DF2, 0.28 eV (51%) in RPBE. RPBE has no dispersion term, so can put a state that dispersion binds, as it does a large adsorbed molecule, far too high. The methods' agreement is therefore also counted without it."], "members": [{"member": "AlN(10-10), with one NH₂ on each top Al and one H on each top N", "note": "Its radical was aimed by rule.", "r²SCAN+rVV10": 0.65, "HSE06-D3(BJ)": 0.68, "rev-vdW-DF2": 0.51, "RPBE": 0.38}, {"member": "α-cristobalite SiO₂(101) with 4.9 single silanols per nm²", "note": "Its radical was aimed by rule.", "r²SCAN+rVV10": 0.86, "HSE06-D3(BJ)": 0.85, "rev-vdW-DF2": 0.68, "RPBE": 0.68, "ωB97M-V": 0.93}], "agreement": {"margin": 0.03, "all methods but RPBE": {"on_each_member's_sign": {"agree": 2, "disagree": 0}, "on_each_pair's_order": {"agree": 1, "disagree": 0}}, "all methods": {"on_each_member's_sign": {"agree": 2, "disagree": 0}, "on_each_pair's_order": {"agree": 1, "disagree": 0}}, "HSE06-D3(BJ) against r²SCAN+rVV10": {"on_each_member's_sign": {"agree": 2, "disagree": 0}, "on_each_pair's_order": {"agree": 1, "disagree": 0}, "mean_difference": 0.01, "mean_absolute_difference_as_percent_of_the_mean_size": 2.6, "mean_absolute_difference_in_changes_between_members_as_percent_of_their_mean_size": 19.0}, "rev-vdW-DF2 against r²SCAN+rVV10": {"on_each_member's_sign": {"agree": 2, "disagree": 0}, "on_each_pair's_order": {"agree": 1, "disagree": 0}, "mean_difference": -0.16, "mean_absolute_difference_as_percent_of_the_mean_size": 21.2, "mean_absolute_difference_in_changes_between_members_as_percent_of_their_mean_size": 19.0}, "RPBE against r²SCAN+rVV10": {"on_each_member's_sign": {"agree": 2, "disagree": 0}, "on_each_pair's_order": {"agree": 1, "disagree": 0}, "mean_difference": -0.225, "mean_absolute_difference_as_percent_of_the_mean_size": 29.8, "mean_absolute_difference_in_changes_between_members_as_percent_of_their_mean_size": 42.9}}}, {"quantity": "the largest rise on the whole way from the reactants to the products, any desorption included, in eV", "methods_and_checks": ["Plane-wave PAW DFT on slabs in the DFT code, with no zero-point terms. A learned potential proposed the structures, r²SCAN+rVV10 converged them, and any other method is a single point on those. This sort of step hasn't been checked against measurements. Where 17 of our saddles' energies from the gas were set against experiments, mostly for small molecules on silicon and metals, r²SCAN+rVV10 was off by 0.38 eV on average (70% of their mean size), and too low in 16. On the same structures the error was 0.30 eV (55%) in rev-vdW-DF2, 0.28 eV (51%) in RPBE. RPBE has no dispersion term, so can put a state that dispersion binds, as it does a large adsorbed molecule, far too high. The methods' agreement is therefore also counted without it."], "members": [{"member": "AlN(10-10), with one NH₂ on each top Al and one H on each top N", "note": "Its radical was aimed by rule.", "r²SCAN+rVV10": 0.97, "HSE06-D3(BJ)": 0.82, "rev-vdW-DF2": 0.77, "RPBE": 0.38}, {"member": "α-cristobalite SiO₂(101) with 4.9 single silanols per nm²", "note": "Its radical was aimed by rule.", "r²SCAN+rVV10": 1.08, "HSE06-D3(BJ)": 1.01, "rev-vdW-DF2": 0.86, "RPBE": 0.77, "ωB97M-V": 1.23}], "agreement": {"margin": 0.03, "all methods but RPBE": {"on_each_member's_sign": {"agree": 2, "disagree": 0}, "on_each_pair's_order": {"agree": 1, "disagree": 0}}, "all methods": {"on_each_member's_sign": {"agree": 2, "disagree": 0}, "on_each_pair's_order": {"agree": 1, "disagree": 0}}, "HSE06-D3(BJ) against r²SCAN+rVV10": {"on_each_member's_sign": {"agree": 2, "disagree": 0}, "on_each_pair's_order": {"agree": 1, "disagree": 0}, "mean_difference": -0.11, "mean_absolute_difference_as_percent_of_the_mean_size": 10.7, "mean_absolute_difference_in_changes_between_members_as_percent_of_their_mean_size": 72.7}, "rev-vdW-DF2 against r²SCAN+rVV10": {"on_each_member's_sign": {"agree": 2, "disagree": 0}, "on_each_pair's_order": {"agree": 1, "disagree": 0}, "mean_difference": -0.21, "mean_absolute_difference_as_percent_of_the_mean_size": 20.5, "mean_absolute_difference_in_changes_between_members_as_percent_of_their_mean_size": 18.2}, "RPBE against r²SCAN+rVV10": {"on_each_member's_sign": {"agree": 2, "disagree": 0}, "on_each_pair's_order": {"agree": 1, "disagree": 0}, "mean_difference": -0.45, "mean_absolute_difference_as_percent_of_the_mean_size": 43.9, "mean_absolute_difference_in_changes_between_members_as_percent_of_their_mean_size": 254.5}}}, {"quantity": "the saddle's energy from the gas, in eV", "methods_and_checks": ["Plane-wave PAW DFT on slabs in the DFT code, with no zero-point terms. A learned potential proposed the structures, r²SCAN+rVV10 converged them, and any other method is a single point on those. This sort of step hasn't been checked against measurements. Where 17 of our saddles' energies from the gas were set against experiments, mostly for small molecules on silicon and metals, r²SCAN+rVV10 was off by 0.38 eV on average (70% of their mean size), and too low in 16. On the same structures the error was 0.30 eV (55%) in rev-vdW-DF2, 0.28 eV (51%) in RPBE. RPBE has no dispersion term, so can put a state that dispersion binds, as it does a large adsorbed molecule, far too high. The methods' agreement is therefore also counted without it."], "members": [{"member": "AlN(10-10), with one NH₂ on each top Al and one H on each top N", "note": "Its radical was aimed by rule.", "r²SCAN+rVV10": 0.36, "HSE06-D3(BJ)": 0.54, "rev-vdW-DF2": 0.17, "RPBE": 0.35}, {"member": "α-cristobalite SiO₂(101) with 4.9 single silanols per nm²", "note": "Its radical was aimed by rule.", "r²SCAN+rVV10": 0.77, "HSE06-D3(BJ)": 0.84, "rev-vdW-DF2": 0.6, "RPBE": 0.77, "ωB97M-V": 0.97}], "agreement": {"margin": 0.03, "all methods but RPBE": {"on_each_member's_sign": {"agree": 2, "disagree": 0}, "on_each_pair's_order": {"agree": 1, "disagree": 0}}, "all methods": {"on_each_member's_sign": {"agree": 2, "disagree": 0}, "on_each_pair's_order": {"agree": 1, "disagree": 0}}, "HSE06-D3(BJ) against r²SCAN+rVV10": {"on_each_member's_sign": {"agree": 2, "disagree": 0}, "on_each_pair's_order": {"agree": 1, "disagree": 0}, "mean_difference": 0.125, "mean_absolute_difference_as_percent_of_the_mean_size": 22.1, "mean_absolute_difference_in_changes_between_members_as_percent_of_their_mean_size": 26.8}, "rev-vdW-DF2 against r²SCAN+rVV10": {"on_each_member's_sign": {"agree": 2, "disagree": 0}, "on_each_pair's_order": {"agree": 1, "disagree": 0}, "mean_difference": -0.18, "mean_absolute_difference_as_percent_of_the_mean_size": 31.9, "mean_absolute_difference_in_changes_between_members_as_percent_of_their_mean_size": 4.9}, "RPBE against r²SCAN+rVV10": {"on_each_member's_sign": {"agree": 2, "disagree": 0}, "on_each_pair's_order": {"agree": 1, "disagree": 0}, "mean_difference": -0.005, "mean_absolute_difference_as_percent_of_the_mean_size": 0.9, "mean_absolute_difference_in_changes_between_members_as_percent_of_their_mean_size": 2.4}}}, {"quantity": "the adsorption energy, in eV", "methods_and_checks": ["Plane-wave PAW DFT on slabs in the DFT code, with no zero-point terms. A learned potential proposed the structures, r²SCAN+rVV10 converged them, and any other method is a single point on those. This sort of step hasn't been checked against measurements. Where 17 of our saddles' energies from the gas were set against experiments, mostly for small molecules on silicon and metals, r²SCAN+rVV10 was off by 0.38 eV on average (70% of their mean size), and too low in 16. On the same structures the error was 0.30 eV (55%) in rev-vdW-DF2, 0.28 eV (51%) in RPBE. RPBE has no dispersion term, so can put a state that dispersion binds, as it does a large adsorbed molecule, far too high. The methods' agreement is therefore also counted without it."], "members": [{"member": "AlN(10-10), with one NH₂ on each top Al and one H on each top N", "note": "Its radical was aimed by rule.", "r²SCAN+rVV10": -0.29, "HSE06-D3(BJ)": -0.14, "rev-vdW-DF2": -0.34, "RPBE": -0.03}, {"member": "α-cristobalite SiO₂(101) with 4.9 single silanols per nm²", "note": "Its radical was aimed by rule.", "r²SCAN+rVV10": -0.09, "HSE06-D3(BJ)": -0.02, "rev-vdW-DF2": -0.08, "RPBE": 0.09, "ωB97M-V": 0.04}], "agreement": {"margin": 0.03, "all methods but RPBE": {"on_each_member's_sign": {"agree": 1, "disagree": 1}, "on_each_pair's_order": {"agree": 1, "disagree": 0}}, "all methods": {"on_each_member's_sign": {"agree": 0, "disagree": 1, "too_close_to_tell": 1}, "on_each_pair's_order": {"agree": 1, "disagree": 0}}, "HSE06-D3(BJ) against r²SCAN+rVV10": {"on_each_member's_sign": {"agree": 1, "disagree": 0, "too_close_to_tell": 1}, "on_each_pair's_order": {"agree": 1, "disagree": 0}, "mean_difference": 0.11, "mean_absolute_difference_as_percent_of_the_mean_size": 57.9, "mean_absolute_difference_in_changes_between_members_as_percent_of_their_mean_size": 40.0}, "rev-vdW-DF2 against r²SCAN+rVV10": {"on_each_member's_sign": {"agree": 2, "disagree": 0}, "on_each_pair's_order": {"agree": 1, "disagree": 0}, "mean_difference": -0.02, "mean_absolute_difference_as_percent_of_the_mean_size": 15.8, "mean_absolute_difference_in_changes_between_members_as_percent_of_their_mean_size": 30.0}, "RPBE against r²SCAN+rVV10": {"on_each_member's_sign": {"agree": 0, "disagree": 1, "too_close_to_tell": 1}, "on_each_pair's_order": {"agree": 1, "disagree": 0}, "mean_difference": 0.22, "mean_absolute_difference_as_percent_of_the_mean_size": 115.8, "mean_absolute_difference_in_changes_between_members_as_percent_of_their_mean_size": 40.0}}}, {"quantity": "the reaction energy, in eV", "methods_and_checks": ["Plane-wave PAW DFT on slabs in the DFT code, with no zero-point terms. A learned potential proposed the structures, r²SCAN+rVV10 converged them, and any other method is a single point on those. This sort of step hasn't been checked against measurements. Where 17 of our saddles' energies from the gas were set against experiments, mostly for small molecules on silicon and metals, r²SCAN+rVV10 was off by 0.38 eV on average (70% of their mean size), and too low in 16. On the same structures the error was 0.30 eV (55%) in rev-vdW-DF2, 0.28 eV (51%) in RPBE. RPBE has no dispersion term, so can put a state that dispersion binds, as it does a large adsorbed molecule, far too high. The methods' agreement is therefore also counted without it."], "members": [{"member": "AlN(10-10), with one NH₂ on each top Al and one H on each top N", "note": "Its radical was aimed by rule.", "r²SCAN+rVV10": 0.69, "HSE06-D3(BJ)": 0.67, "rev-vdW-DF2": 0.43, "RPBE": -0.37}, {"member": "α-cristobalite SiO₂(101) with 4.9 single silanols per nm²", "note": "Its radical was aimed by rule.", "r²SCAN+rVV10": 0.99, "HSE06-D3(BJ)": 0.99, "rev-vdW-DF2": 0.77, "RPBE": 0.2, "ωB97M-V": 1.23}], "agreement": {"margin": 0.03, "all methods but RPBE": {"on_each_member's_sign": {"agree": 2, "disagree": 0}, "on_each_pair's_order": {"agree": 1, "disagree": 0}}, "all methods": {"on_each_member's_sign": {"agree": 1, "disagree": 1}, "on_each_pair's_order": {"agree": 1, "disagree": 0}}, "HSE06-D3(BJ) against r²SCAN+rVV10": {"on_each_member's_sign": {"agree": 2, "disagree": 0}, "on_each_pair's_order": {"agree": 1, "disagree": 0}, "mean_difference": -0.01, "mean_absolute_difference_as_percent_of_the_mean_size": 1.2, "mean_absolute_difference_in_changes_between_members_as_percent_of_their_mean_size": 6.7}, "rev-vdW-DF2 against r²SCAN+rVV10": {"on_each_member's_sign": {"agree": 2, "disagree": 0}, "on_each_pair's_order": {"agree": 1, "disagree": 0}, "mean_difference": -0.24, "mean_absolute_difference_as_percent_of_the_mean_size": 28.6, "mean_absolute_difference_in_changes_between_members_as_percent_of_their_mean_size": 13.3}, "RPBE against r²SCAN+rVV10": {"on_each_member's_sign": {"agree": 1, "disagree": 1}, "on_each_pair's_order": {"agree": 1, "disagree": 0}, "mean_difference": -0.925, "mean_absolute_difference_as_percent_of_the_mean_size": 110.1, "mean_absolute_difference_in_changes_between_members_as_percent_of_their_mean_size": 90.0}}}]}